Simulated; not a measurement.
{"formula": "RbKBeBr4", "space_group": "P2_1/m", "property": "band gap", "method": {"name": "HSE06, without phonons or spin–orbit coupling, but for the values that name the coupling", "program": "dft"}, "values": {"band_gap_eV": 5.8, "gap_type": "direct", "valence_top_at": "Γ", "conduction_bottom_at": "Γ", "least_direct_gap_eV": 5.8, "band_gap_with_spin_orbit_eV": 5.73}, "structure": {"cell": {"a": 6.66, "b": 7.175, "c": 9.542, "beta": 110.44}, "sites": [["Rb", "2e", 0.1662, 0.25, 0.4024], ["K", "2e", 0.3051, 0.25, 0.9695], ["Be", "2e", 0.6777, 0.25, 0.7815], ["Br", "2e", 0.8459, 0.25, 0.0278], ["Br", "2e", 0.9023, 0.25, 0.6608], ["Br", "4f", 0.474, 0.0033, 0.7235]], "relaxed_in": "r²SCAN+rVV10", "starting_structure": "a calculated one from the Alexandria database"}, "ground_state": {"method": "r²SCAN+rVV10", "program": "dft", "energy_above_hull_meV_per_atom": 0, "band_gap_eV": 5.22, "magnetic_order": "none"}, "notes_on_the_results": {"notes": ["The gap with spin–orbit coupling is HSE06's, less the 0.07 eV that the coupling takes from the gap in r²SCAN on this structure."], "on_the_method": {"known_error": "In our tests on ten ionic halides to which it gave 4 to 6 eV, HSE06 was 1.1 to 2.6 eV narrower than the measured band gap."}}, "run_times": {"this_property": ["HSE06 single point with band energies (14 atoms, 18 k-points, bands at 6 k-points): 12 s on 16 vCPUs (AMD EPYC).", "r²SCAN single point (14 atoms, 24 k-points): 21 s on 4 vCPUs (Intel Xeon).", "r²SCAN single point (14 atoms, 96 k-points): 7 s on 16 vCPUs (AMD EPYC).", "r²SCAN single point with band energies (14 atoms, 24 k-points, bands at 71 k-points): 7 s on 16 vCPUs (AMD EPYC).", "r²SCAN single point with band energies (14 atoms, 24 k-points, bands at 20 k-points): 16 s on 4 vCPUs (Intel Xeon).", "r²SCAN+SOC single point with band energies (14 atoms, 24 k-points, with a search for the band edges over many further k-points): 8 s on 16 vCPUs (AMD EPYC).", "Together these used 12 vCPU-minutes.", "Of these, the runs added for a study of the band edges with spin–orbit coupling (methods run: r²SCAN, r²SCAN+SOC) used 8.3 vCPU-minutes.", "A calculation may also rest on runs that weren't added for it."]}}